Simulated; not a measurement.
{"case": "O as an interstitial at the interface of Er₃Si₅(0001) on Si(111)", "method": "The results below are calculated by density functional theory, and not measured. Each follows the name of its functional. The learned potential PET-MAD relaxed 188 starting structures. From its lowest, the roomiest holes, forms found in other regions and displacements of the best, r²SCAN in our DFT code (PAW, 500 eV, Gaussian smearing of 0.1 eV) relaxed 30 to 0.02 eV/Å on a shifted 3×2 k-mesh, and gave the listed sites' values on 6×4. The slab has a dipole correction. Its two ends are held, at the distance that PET-MAD's relaxation or else the clean cell gave, unless r²SCAN's stress across it was over 0.3 GPa and so reset that. HSE06, also in our DFT code, ran on the whole cell at r²SCAN's structures. Its value is its difference from r²SCAN on 2×1, added to r²SCAN's. Band edges are the bulk crystal's in the same functional, placed in the cell by the potential at its atoms. For the lower density, only each region's lowest site, and any undistorted rival of a distorted one, were relaxed again by r²SCAN in a wider cell, with spin where they had it and values on 3×3. The meshes leave a change of under about 0.03 eV between the densities unresolved. Er is trivalent, with its 4f shell in the core, and PET-MAD was given Y in its place. A site has spin only where a moment is given. Nothing has spin–orbit coupling.", "check_against_measurements": "This method failed its check against measurements: r²SCAN missed 14 segregation and partition energies at silicides and germanides by 0.46 eV (root mean square), against 0.28 eV for guessing zero, though nearly all of those rest on one study each and about half weren't at equilibrium. Its shifts at the lowest site missed 22 measured changes in the effective barrier, mostly at unknown densities of dopant, by 0.26 eV, against 0.29 eV for guessing no change, and had the right sign for only 11 of the 15 that were 0.1 eV or more. No measurement tested the segregation energy from the semiconductor's interior, which site is lowest, the barriers themselves, or any value in HSE06 or at the lower density.", "numerical_checks": "In 24 cases at contacts, r²SCAN single points in VASP came within 0.08 eV of our DFT code's for one segregation energy each and any shift, and a finer k-mesh moved those by up to 0.04 eV. A longer search found no lower site for that energy but for a form of Se in Si that only a dense sheet can take. A slab thinner by a fifth moved four dopants' energies at one contact by up to 0.07 eV from the semiconductor's interior and 0.13 eV from the metal's.", "limits": "This is one ordered interface at 0 K, with one dopant atom in each cell. It has no steps, dislocations, vacancies, clusters or second phases, which can dominate a real sample, and nothing tests whether so much of the dopant would dissolve.", "interface": "Calculated figures here are r²SCAN's, unless another method is named. Er₃Si₅ (AlB₂ type with ordered vacancies, space group P-62m, with a = 6.52 and c = 4.12 Å before straining) is laid with its (0001) face on Si(111), and its [−1 0 1 0] direction along the semiconductor's [1 0 −1]. The semiconductor has r²SCAN's own lattice, and the contact is strained to fit it, by +2.2% both along that direction and across it. This orientation was picked because it fits a small cell, and needn't be the one in which a real film grows. The Si ends in a plane of 6 Si. The next plane has 6 Er, and the one over it 10 Si. The bonds from the semiconductor to the contact, up to 1.2 times the sum of the covalent radii, are 24 Si–Er of 2.98 to 3.06 Å. The slab has 29 Å of the semiconductor under 14 Å of the contact. The contact's far face is held on the strained crystal's sites, and is bare. Hydrogen closes every bond of the semiconductor's far face. The learned potential PET-MAD searched over where each crystal ends and how the two lie, with single atoms of Er and Si added or removed, and r²SCAN relaxed 4 of its lowest structures. The lowest of those was taken. Short anneals with that potential then found no lower arrangement of the same atoms. Er has its 4f shell in the core, and in that search the learned potential treated it as yttrium. The search may have missed a lower structure, and kept only abrupt ones, so any mixing or further reaction of the two crystals is left out. The structure wasn't compared with a measured one.", "definitions": "The segregation energy is that of the cell with O on the lowest site found at the interface, less that with it on the lowest found in one side's interior, both as an interstitial. It is negative where the dopant prefers the interface, which reaches from about 3.1 Å under the boundary to 4.0 Å over it. The boundary is the height at which Si, below, meets Er₃Si₅. The energies in sites count from that lowest site at the interface. Every cell is neutral and has one dopant, so in an interior too the dopants form a sheet. Its carriers can pass to the other side, 1 to 2 nm away, so that reference isn't a bulk crystal's at a set Fermi level. The shift is the doped cell's barrier for electrons less the clean cell's, from the electrostatic potential at the deep atoms of each side, so that it includes any band bending in the first 1 to 2 nm. The barrier for holes changes by as much the other way. A barrier lies between the Fermi level and a band edge of bulk Si, and is negative where the Fermi level is in that band. O was also tried in place of Er or Si, with DFT only where the potential put that near the lowest. Sites that replace different atoms are compared at the chemical potentials that the crystals Si and Er₃Si₅ set.", "warnings": ["HSE06 had a coarse k-mesh here, on which other contacts' shifts were up to about 0.1 eV off.", "Some of these results are doubtful; see the notes after them."], "dopant_density_in_1e14_per_cm2": 1.3, "segregation_energy_eV": {"from the interior of Si": {"r2SCAN": -1.75, "HSE06": -1.61}, "from the interior of Er₃Si₅": {"r2SCAN": -1.1, "HSE06": -1.07}}, "electron_barrier_shift_eV": {"r2SCAN": 0.08, "HSE06": 0.09}, "lowest_site_at_the_interface": {"relaxed_in": "r2SCAN", "place": "the interface", "sort": "as an interstitial", "height_over_the_boundary_A": 0.7, "neighbours": "3 Er at 2.10 to 2.11 Å"}, "partition_energy_eV": {"inside Er₃Si₅ less inside Si": {"r2SCAN": -0.65, "HSE06": -0.54}}, "barriers_eV": {"r2SCAN": {"clean": {"for electrons": 0.1, "for holes": 0.68}, "doped": {"for electrons": 0.18, "for holes": 0.6}}, "HSE06": {"clean": {"for electrons": 0.18, "for holes": 0.97}, "doped": {"for electrons": 0.27, "for holes": 0.88}}}, "at_a_lower_density_in_r2SCAN": {"dopant_density_in_1e14_per_cm2": 0.65, "segregation_energy_eV": {"from the interior of Si": -1.85, "from the interior of Er₃Si₅": -1.18}, "electron_barrier_shift_eV": 0.03, "neighbours_at_the_interface": "3 Er at 2.10 Å"}, "over_all_sorts_of_site_in_r2SCAN": {"lowest_sort": {"at the interface": "as an interstitial", "inside Si": "as an interstitial", "inside Er₃Si₅": "in place of Si"}, "segregation_energy_eV": {"from the interior of Si": -1.75, "from the interior of Er₃Si₅": -0.82}, "electron_barrier_shift_eV": 0.08}, "sites": [{"relaxed_in": "r2SCAN", "place": "the interior of Si", "sort": "as an interstitial", "height_over_the_boundary_A": -14.4, "neighbours": "2 Si at 1.61 Å", "counts_as_the_interface": false, "energy_eV": {"r2SCAN": 1.83}}, {"relaxed_in": "r2SCAN", "place": "the interior of Si", "sort": "as an interstitial", "height_over_the_boundary_A": -12.5, "neighbours": "2 Si at 1.61 Å", "counts_as_the_interface": false, "energy_eV": {"r2SCAN": 1.75, "HSE06": 1.61}}, {"relaxed_in": "r2SCAN", "place": "the interface", "sort": "as an interstitial", "height_over_the_boundary_A": 0.2, "neighbours": "1 Si at 1.69 Å and 3 Er at 2.30 to 2.33 Å", "counts_as_the_interface": true, "energy_eV": {"r2SCAN": 0.43}, "electron_barrier_shift_eV": {"r2SCAN": -0.04}}, {"relaxed_in": "r2SCAN", "place": "the interface", "sort": "as an interstitial", "height_over_the_boundary_A": 0.6, "neighbours": "3 Er at 2.11 to 2.12 Å", "counts_as_the_interface": true, "energy_eV": {"r2SCAN": 0.9}, "electron_barrier_shift_eV": {"r2SCAN": 0.07}}, {"relaxed_in": "r2SCAN", "place": "the interface", "sort": "as an interstitial", "height_over_the_boundary_A": 0.7, "neighbours": "3 Er at 2.10 to 2.11 Å", "counts_as_the_interface": true, "energy_eV": {"r2SCAN": 0.0, "HSE06": 0.0}, "electron_barrier_shift_eV": {"r2SCAN": 0.08, "HSE06": 0.09}}, {"relaxed_in": "r2SCAN", "place": "the interface", "sort": "as an interstitial", "height_over_the_boundary_A": 1.3, "neighbours": "1 Si at 1.74 Å and 3 Er at 2.23 to 2.24 Å", "counts_as_the_interface": true, "energy_eV": {"r2SCAN": 0.62}, "electron_barrier_shift_eV": {"r2SCAN": 0.01}}, {"relaxed_in": "r2SCAN", "place": "the interior of Er₃Si₅", "sort": "as an interstitial", "height_over_the_boundary_A": 5.6, "neighbours": "1 Si at 1.69 Å and 3 Er at 2.22 to 2.48 Å", "counts_as_the_interface": false, "energy_eV": {"r2SCAN": 1.1, "HSE06": 1.07}}, {"relaxed_in": "r2SCAN", "place": "the interior of Er₃Si₅", "sort": "in place of Si", "height_over_the_boundary_A": 9.5, "neighbours": "1 Si at 1.73 Å and 3 Er at 2.20 to 2.48 Å", "replaces_atom": 151, "moved_off_that_site_A": 2.4, "counts_as_the_interface": false, "energy_eV": {"r2SCAN": 0.82}}, {"relaxed_in": "r2SCAN", "place": "the interior of Er₃Si₅", "sort": "as an interstitial", "height_over_the_boundary_A": 9.6, "neighbours": "1 Si at 1.70 Å and 3 Er at 2.21 to 2.49 Å", "counts_as_the_interface": false, "energy_eV": {"r2SCAN": 1.19}}], "change_in_an_electrons_potential_energy": {"about": "In r²SCAN, with the dopant on that lowest site: the median over the other atoms in slices of 4 Å, against the deep atoms of Si.", "height_over_the_boundary_A": [-30, -27, -23, -18, -14, -10, -6, -1, 2, 6, 10, 14], "eV": [0.0, 0.0, 0.0, 0.0, 0.0, 0.0, 0.01, 0.05, -0.08, -0.05, -0.08, -0.07]}, "structures": {"about": "Cartesian positions in Å, both relaxed in r²SCAN. The doped one has the lowest site at the interface, and began from PET-MAD's relaxed structure. Atoms count from 1.", "cell": [[0.0, 6.6678, 0.0], [-11.5489, 0.0, 0.0], [0.0, 0.0, 59.832]], "boundary_z": 38.17, "held_atoms": [1, 2, 8, 9, 15, 16, 22, 23, 29, 30, 36, 37, 43, 44, 45, 46, 47, 48, 162, 163, 164, 165, 166, 167, 168, 169, 183, 184, 185, 186, 187, 188, 189, 190], "clean": ["Si -1.924 3.334 7.995", "Si 0.001 4.446 8.755", "Si 0.000 4.446 11.109", "Si -9.624 5.557 11.896", "Si -9.624 5.557 14.252", "Si -7.699 0.000 15.038", "Si -7.699 0.000 17.395", "Si -3.849 0.000 7.995", "Si -1.924 1.112 8.755", "Si -1.924 1.112 11.109", "Si 0.000 2.223 11.896", "Si 0.000 2.223 14.252", "Si -9.624 3.334 15.038", "Si -9.624 3.333 17.395", "Si -9.623 3.334 7.995", "Si -7.699 4.446 8.755", "Si -7.699 4.446 11.109", "Si -5.774 5.557 11.896", "Si -5.774 5.557 14.252", "Si -3.849 0.000 15.038", "Si -3.849 0.000 17.395", "Si 0.001 0.000 7.995", "Si -9.623 1.112 8.755", "Si -9.624 1.112 11.109", "Si -7.699 2.223 11.896", "Si -7.699 2.223 14.252", "Si -5.774 3.334 15.038", "Si -5.774 3.333 17.395", "Si -5.774 3.334 7.995", "Si -3.849 4.446 8.755", "Si -3.849 4.446 11.109", "Si -1.924 5.557 11.896", "Si -1.924 5.557 14.252", "Si 0.000 0.000 15.038", "Si 0.000 0.000 17.395", "Si -7.699 0.000 7.995", "Si -5.774 1.112 8.755", "Si -5.774 1.112 11.109", "Si -3.849 2.223 11.896", "Si -3.849 2.223 14.252", "Si -1.925 3.334 15.038", "Si -1.925 3.333 17.395", "H -1.925 3.335 6.500", "H -3.849 0.000 6.500", "H -9.623 3.334 6.500", "H 0.000 0.001 6.500", "H -5.774 3.334 6.500", "H -7.699 0.000 6.500", "Si -5.774 1.110 18.181", "Si -5.774 1.111 20.538", "Si -3.850 2.221 21.324", "Si -3.850 2.221 23.681", "Si -1.925 3.332 24.467", "Si -1.925 3.333 26.825", "Si 0.000 4.443 27.610", "Si 0.000 4.443 29.968", "Si -9.625 5.554 30.754", "Si -7.699 4.444 18.181", "Si -7.699 4.444 20.538", "Si -5.774 5.555 21.324", "Si -5.775 5.555 23.681", "Si -3.850 -0.002 24.467", "Si -3.850 -0.002 26.825", "Si -1.925 1.110 27.611", "Si -1.925 1.110 29.968", "Si 0.000 2.220 30.754", "Si -1.925 1.111 18.181", "Si -1.925 1.111 20.538", "Si 0.000 2.221 21.324", "Si 0.000 2.221 23.682", "Si -9.624 3.332 24.467", "Si -9.624 3.332 26.825", "Si -7.700 4.444 27.610", "Si -7.700 4.444 29.968", "Si -5.775 5.554 30.754", "Si -3.850 4.444 18.181", "Si -3.850 4.444 20.538", "Si -1.925 5.555 21.324", "Si -1.925 5.555 23.681", "Si 0.000 -0.002 24.467", "Si 0.000 -0.002 26.825", "Si -9.624 1.109 27.611", "Si -9.624 1.109 29.968", "Si -7.700 2.221 30.752", "Si -9.624 1.110 18.181", "Si -9.624 1.111 20.538", "Si -7.699 2.221 21.324", "Si -7.699 2.221 23.681", "Si -5.775 3.332 24.467", "Si -5.775 3.332 26.825", "Si -3.850 4.443 27.610", "Si -3.850 4.443 29.968", "Si -1.925 5.554 30.752", "Si 0.000 4.444 18.181", "Si 0.000 4.444 20.538", "Si -9.624 5.555 21.324", "Si -9.624 5.555 23.682", "Si -7.699 -0.001 24.467", "Si -7.699 -0.001 26.825", "Si -5.775 1.109 27.611", "Si -5.775 1.109 29.968", "Si -3.850 2.220 30.754", "Si -9.625 5.554 33.113", "Si -7.700 -0.002 33.888", "Si -7.700 0.003 36.228", "Si -5.781 1.114 37.136", "Si 0.000 2.220 33.113", "Si -9.624 3.330 33.888", "Si -9.623 3.334 36.231", "Si -7.700 4.441 37.131", "Si -5.775 5.554 33.113", "Si -3.849 6.664 33.888", "Si -3.849 6.668 36.231", "Si -1.926 1.107 37.131", "Si -7.700 2.220 33.110", "Si -5.776 3.330 33.888", "Si -5.777 3.334 36.231", "Si -3.844 4.448 37.136", "Si -1.925 5.554 33.110", "Si -0.002 6.664 33.888", "Si -0.002 6.668 36.231", "Si -9.619 1.114 37.136", "Si -3.850 2.220 33.113", "Si -1.925 3.332 33.888", "Si -1.926 3.336 36.228", "Si -0.007 4.448 37.136", "Er -11.511 0.023 39.209", "Er -3.890 0.024 39.209", "Er -1.926 3.289 39.208", "Si -9.347 1.273 41.216", "Si -6.054 1.273 41.216", "Si -1.926 0.789 41.214", "Si -3.851 2.220 41.129", "Si -0.001 2.220 41.129", "Er -11.434 0.065 43.206", "Er -3.966 0.065 43.206", "Er -1.926 3.200 43.209", "Er -5.736 3.358 39.209", "Er -9.664 3.357 39.209", "Er -7.700 6.623 39.208", "Si -3.572 4.607 41.216", "Si -0.280 4.607 41.216", "Si -7.700 4.123 41.214", "Si -9.625 5.554 41.129", "Si -5.775 5.554 41.129", "Er -5.660 3.399 43.206", "Er -9.741 3.399 43.206", "Er -7.700 6.534 43.209", "Si -9.352 1.268 45.236", "Si -6.048 1.268 45.236", "Si -1.926 0.802 45.242", "Si -3.853 2.220 45.224", "Si 0.001 2.220 45.224", "Er -11.441 0.059 47.251", "Er -3.960 0.059 47.251", "Er -1.926 3.209 47.247", "Si -9.345 1.273 49.281", "Si -6.056 1.273 49.281", "Si -1.926 0.784 49.284", "Si -3.853 2.217 49.299", "Si 0.000 2.217 49.299", "Er -11.448 0.056 51.309", "Er -3.954 0.056 51.309", "Er -1.926 3.212 51.309", "Si -9.344 1.270 53.332", "Si -6.057 1.270 53.332", "Si -1.926 0.783 53.332", "Si -3.851 2.219 53.332", "Si -0.002 2.219 53.332", "Si -3.578 4.602 45.236", "Si -0.274 4.602 45.236", "Si -7.701 4.136 45.242", "Si -9.627 5.554 45.224", "Si -5.773 5.553 45.224", "Er -5.667 3.393 47.251", "Er -9.734 3.393 47.251", "Er -7.701 6.543 47.247", "Si -3.571 4.607 49.281", "Si -0.282 4.607 49.281", "Si -7.701 4.118 49.284", "Si -9.627 5.551 49.299", "Si -5.774 5.551 49.299", "Er -5.673 3.390 51.309", "Er -9.728 3.390 51.309", "Er -7.701 6.546 51.309", "Si -3.570 4.604 53.332", "Si -0.283 4.604 53.332", "Si -7.701 4.117 53.332", "Si -9.626 5.553 53.332", "Si -5.776 5.553 53.332"], "doped": ["Si -1.924 3.334 7.859", "Si 0.001 4.446 8.619", "Si 0.001 4.447 10.975", "Si -9.624 5.558 11.763", "Si -9.624 5.558 14.121", "Si -7.699 0.001 14.908", "Si -7.699 0.002 17.267", "Si -3.849 0.000 7.859", "Si -1.924 1.112 8.619", "Si -1.924 1.113 10.975", "Si 0.001 2.224 11.763", "Si 0.000 2.224 14.121", "Si -9.624 3.335 14.908", "Si -9.624 3.335 17.266", "Si -9.623 3.334 7.859", "Si -7.699 4.446 8.619", "Si -7.699 4.447 10.975", "Si -5.774 5.558 11.763", "Si -5.774 5.558 14.121", "Si -3.849 0.001 14.908", "Si -3.850 0.002 17.267", "Si 0.001 0.000 7.859", "Si -9.623 1.112 8.619", "Si -9.624 1.113 10.975", "Si -7.699 2.224 11.763", "Si -7.699 2.224 14.121", "Si -5.774 3.335 14.908", "Si -5.774 3.335 17.266", "Si -5.774 3.334 7.859", "Si -3.849 4.446 8.619", "Si -3.849 4.447 10.975", "Si -1.924 5.558 11.763", "Si -1.924 5.558 14.121", "Si 0.000 0.001 14.908", "Si 0.000 0.002 17.267", "Si -7.699 0.000 7.859", "Si -5.774 1.112 8.619", "Si -5.774 1.113 10.975", "Si -3.849 2.224 11.763", "Si -3.849 2.224 14.121", "Si -1.924 3.335 14.908", "Si -1.925 3.336 17.266", "H -1.924 3.335 6.364", "H -3.849 0.000 6.364", "H -9.623 3.334 6.364", "H 0.000 0.001 6.364", "H -5.774 3.334 6.364", "H -7.699 0.000 6.364", "Si -5.774 1.113 18.054", "Si -5.775 1.113 20.413", "Si -3.850 2.224 21.200", "Si -3.850 2.225 23.559", "Si -1.925 3.337 24.345", "Si -1.925 3.338 26.704", "Si 0.000 4.447 27.494", "Si 0.000 4.448 29.854", "Si -9.625 5.559 30.645", "Si -7.699 4.446 18.054", "Si -7.699 4.447 20.412", "Si -5.775 5.558 21.200", "Si -5.775 5.558 23.558", "Si -3.849 0.001 24.344", "Si -3.849 0.001 26.702", "Si -1.925 1.115 27.488", "Si -1.925 1.119 29.845", "Si -0.001 2.224 30.641", "Si -1.925 1.113 18.054", "Si -1.925 1.113 20.412", "Si 0.000 2.224 21.200", "Si 0.000 2.225 23.559", "Si -9.624 3.336 24.347", "Si -9.624 3.336 26.706", "Si -7.700 4.448 27.495", "Si -7.700 4.448 29.855", "Si -5.775 5.559 30.645", "Si -3.850 4.446 18.053", "Si -3.850 4.447 20.412", "Si -1.925 5.558 21.198", "Si -1.925 5.558 23.556", "Si -0.001 0.001 24.344", "Si -0.002 0.001 26.702", "Si -9.627 1.111 27.489", "Si -9.629 1.110 29.847", "Si -7.700 2.218 30.620", "Si -9.624 1.113 18.054", "Si -9.624 1.113 20.413", "Si -7.699 2.224 21.200", "Si -7.699 2.225 23.559", "Si -5.775 3.336 24.347", "Si -5.775 3.336 26.706", "Si -3.851 4.447 27.494", "Si -3.851 4.448 29.854", "Si -1.925 5.566 30.631", "Si 0.000 4.446 18.053", "Si 0.000 4.447 20.412", "Si -9.624 5.558 21.200", "Si -9.624 5.558 23.558", "Si -7.700 0.002 24.346", "Si -7.700 0.002 26.704", "Si -5.773 1.111 27.489", "Si -5.771 1.110 29.847", "Si -3.850 2.224 30.640", "Si -9.626 5.557 33.009", "Si -7.700 0.000 33.788", "Si -7.699 0.002 36.138", "Si -5.774 1.107 37.061", "Si -0.003 2.225 33.003", "Si -9.611 3.323 33.760", "Si -9.591 3.303 36.101", "Si -7.700 4.436 37.025", "Si -5.773 5.557 33.009", "Si -3.846 6.670 33.791", "Si -3.850 6.680 36.142", "Si -1.925 1.202 37.009", "Si -7.700 2.210 32.972", "Si -5.788 3.324 33.760", "Si -5.808 3.303 36.101", "Si -3.916 4.416 36.986", "Si -1.925 5.573 32.987", "Si -0.004 6.670 33.791", "Si -0.001 6.680 36.143", "Si -9.625 1.106 37.062", "Si -3.848 2.226 33.002", "Si -1.925 3.359 33.764", "Si -1.925 3.381 36.105", "Si 0.065 4.415 36.986", "Er -11.682 -0.085 39.137", "Er -3.718 -0.084 39.137", "Er -1.925 3.460 39.158", "Si -9.249 1.304 41.188", "Si -6.150 1.305 41.188", "Si -1.926 0.930 41.297", "Si -3.909 2.188 41.063", "Si 0.058 2.187 41.064", "Er -11.418 0.063 43.198", "Er -3.983 0.064 43.198", "Er -1.925 3.223 43.189", "Er -5.727 3.373 39.140", "Er -9.672 3.373 39.141", "Er -7.699 6.596 39.127", "Si -3.720 4.528 41.273", "Si -0.131 4.527 41.273", "Si -7.699 4.117 41.187", "Si -9.586 5.584 41.076", "Si -5.814 5.585 41.076", "Er -5.686 3.390 43.203", "Er -9.713 3.389 43.203", "Er -7.700 6.522 43.217", "Si -9.353 1.260 45.234", "Si -6.048 1.261 45.234", "Si -1.926 0.785 45.224", "Si -3.849 2.217 45.199", "Si -0.002 2.216 45.199", "Er -11.443 0.060 47.244", "Er -3.958 0.060 47.244", "Er -1.926 3.210 47.236", "Si -9.347 1.273 49.280", "Si -6.055 1.273 49.280", "Si -1.926 0.778 49.281", "Si -3.850 2.218 49.294", "Si -0.002 2.217 49.294", "Er -11.448 0.056 51.309", "Er -3.954 0.056 51.309", "Er -1.926 3.212 51.309", "Si -9.344 1.270 53.332", "Si -6.057 1.270 53.332", "Si -1.926 0.783 53.332", "Si -3.851 2.219 53.332", "Si -0.001 2.219 53.332", "Si -3.584 4.605 45.230", "Si -0.267 4.604 45.230", "Si -7.700 4.139 45.257", "Si -9.627 5.549 45.216", "Si -5.774 5.550 45.216", "Er -5.663 3.390 47.246", "Er -9.737 3.390 47.246", "Er -7.700 6.542 47.244", "Si -3.566 4.609 49.281", "Si -0.286 4.609 49.281", "Si -7.700 4.115 49.287", "Si -9.628 5.549 49.293", "Si -5.773 5.549 49.293", "Er -5.673 3.390 51.309", "Er -9.728 3.390 51.309", "Er -7.701 6.546 51.309", "Si -3.570 4.604 53.332", "Si -0.283 4.604 53.332", "Si -7.701 4.117 53.332", "Si -9.626 5.553 53.332", "Si -5.776 5.553 53.332", "O -1.925 -1.126 38.807"]}, "notes_on_the_results": {"warnings": ["Inside Er₃Si₅, r²SCAN puts O 0.28 eV lower in place of Si, so the main value from there isn't counted from its lowest site."]}, "run_times": ["r²SCAN relaxation in our DFT code, 35 runs (190 to 191 atoms): 181 to 628 s each on 16 vCPUs (AMD EPYC).", "search of the dopant's sites with the learned potential PET-MAD (190 atoms): 518 s on 16 vCPUs (Intel Xeon).", "r²SCAN single point in our DFT code, 17 runs (2 to 191 atoms): 3 to 591 s each on 16 vCPUs (AMD EPYC).", "HSE06 single point in our DFT code, 4 runs (190 to 191 atoms): 1,603 to 2,774 s each on 60 vCPUs (Intel Xeon).", "r²SCAN relaxation in our DFT code, 4 runs (380 to 381 atoms): 368 to 450 s each on 32 vCPUs (AMD EPYC).", "r²SCAN single point in our DFT code, 4 runs (380 to 381 atoms): 301 to 536 s each on 32 vCPUs (AMD EPYC).", "r²SCAN band edges of a bulk crystal in our DFT code, 2 runs (2 atoms): 5 s each on 16 vCPUs (AMD EPYC).", "HSE06 band edges of a bulk crystal in our DFT code (2 atoms): 7 s on 16 vCPUs (AMD EPYC)."]}